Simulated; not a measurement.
{"property": "core-level binding energies and their shifts (XPS)", "surface": "bare Rh(111)", "species": "C2H4 (ethylene), adsorbed whole. 2 of its C are each bonded to 1 Rh of the surface.", "structure_from": "r²SCAN+rVV10 in our DFT code relaxed it, after a search with a learned potential. It's the lowest structure found in which the adsorbate stays whole, and its reactions, which may lead lower, weren't searched for. In that functional it lies at -1.49 eV from the clean slab and the free adsorbate.", "series": ["Core levels after adsorption of the C2 hydrocarbons on bare Rh(111), changing the order of the C–C bond", "Core levels after adsorption of C2H4 on the close-packed faces of bare metals, changing the metal"], "slab": "The slab was cut from the bulk crystal, with 4 atomic layers. The lowest 2 are held at the bulk's places. Here its cell has 64 Rh, 2 C and 4 H in all, on 0.99 nm², which makes 1.01 of the added species per nm².", "definition": "A binding energy is the energy that takes one electron out of that atom's core shell, with the other electrons relaxed and the nuclei held, as in the main line of an X-ray photoelectron spectrum (XPS). It counts from the Fermi level. For a shift from a gas, the clean face's work function is added. A shift is this line less the other, so that a positive one is a higher binding energy. Its initial-state part is the change in the depth of the shell's Kohn–Sham level without a hole, and its final-state part is the rest, which is negative where the hole is better screened. Satellites, multiplets and vibrations are left out.", "method": "Plane-wave PAW DFT in VASP 6.6.1, in r²SCAN, RPBE and PBEsol, all on that one structure, with a cutoff of 450 eV, real-space projectors, Gaussian smearing of 0.15 eV, a Γ-centred 3×3 mesh, and the Coulomb kernel cut off across the vacuum. The PAW files are Rh, C and H. Each energy is the difference of two self-consistent total energies, with and without the hole (ΔSCF). The hole is spherical and has no spin, and the rest of the core is frozen. The runs have no spin. The electron goes to the Fermi level. Our own classical correction, for a charge and its mirror image with the calculated dipole, takes out the repulsion of the hole's periodic images. Charges are Bader's, from critic2, and count the hole's own. They're only a rough guide to a shift, since a hole makes its atom's basin swell, and the border between two atoms of one element moves easily. So a species' gain of Bader electrons overstates what the hole draws from the slab, most of all where its atom is bonded to the surface. A bond here is a distance within about 0.4 Å of the sum of two covalent radii.", "scale": "The calculation gives only differences, so each functional is made to match one measured line of each element, which no shift depends on: C 1s at 290.84 eV in CH4 gas (as given by Wang and Chong, 2025); Rh 3d5/2 at 307.2 eV from the Fermi level in rhodium (as given by the X-Ray Data Booklet).", "known_errors": "Our lab check was on faces of metals, clean and with atoms or small molecules. r²SCAN missed 19 measured shifts of the substrate's own top atoms by 0.07 eV on average, or 20% of their mean size (RPBE by 0.06 eV and PBEsol by 0.06 eV), and by 0.1 at most, and had the right sign in 15 of the 15 of 0.2 eV or more. It missed 34 binding energies by 0.20 eV on average, or 0.05% (RPBE by 0.26 eV and PBEsol by 0.27 eV), and by 0.7 at most. In a change of those from one species or surface to another it missed by 0.29 eV, or 23% of the changes' mean size. That met our own marks. On the molecules by which we chose the PAW files, r²SCAN's shifts differed on average from those of all-electron PySCF, whose whole core relaxes, by 0.05 eV for C (1%; 10 molecules; 0.03 eV in the final-state part alone). No all-electron calculation has tested the frozen core of Rh. In tests on Al, Cu or Ru, a line moved by 0.02 eV on average and 0.07 at most with the holes twice as far apart, at the same coverage (6 holes, in PBEsol); by 0.01 eV on average and 0.02 at most with a finer k-mesh (6 holes, in PBEsol); by 0.04 eV on average and 0.14 at most with a cutoff of 600 eV and exact projectors (6 holes, in r²SCAN). At the top of a tall species the holes' distance moved one by 0.11 eV. No thicker slab of a metal was tested. No shift of a surface species from a free molecule was checked against measurements, and such a one also has the error of the face's vacuum level. The lines are for this coverage, and include the field of the species in the other cells. In three PBEsol tests outside metals, a quarter of the coverage moved a line by 0.14 to 0.37 eV, or 14 to 27% of the species' change to the vacuum level. A line also depends on its structure: bonds 0.02 Å shorter moved one molecule's Hf 4f by 0.22 eV.", "substrate": {"about": "Its own lines are of a hole in a supercell of 64 atoms of the bulk crystal, at the slab's calculated lattice. The scales' crystals have lattices of their own, so even a pure metal's line can differ a little from the one that sets its scale.", "binding_energy_eV": {"Rh 3d5/2": {"r²SCAN": 307.22, "RPBE": 307.22, "PBEsol": 307.22}}, "clean_face's_work_function_eV": {"r²SCAN": 5.14, "RPBE": 4.97, "PBEsol": 5.29}, "work_function_with_the_species_in_r²SCAN_eV": 4.68}, "lines": [{"line": "C 1s", "atom": "C1", "which_is": "C in C2H4, bonded to 2 H and C, and to Rh of the surface", "atoms_like_it_with_itself": 2, "bond_lengths_ang": {"H": [1.09, 1.09], "C": [1.41], "surface Rh": [2.14]}, "height_over_the_clean_face's_outermost_heavy_atom_ang": 2.3, "binding_energy_eV": {"r²SCAN": 283.79, "RPBE": 283.8, "PBEsol": 283.81}, "shifts": [{"from": "free C2H4's C bonded to 2 H and C", "eV": {"r²SCAN": -1.91, "RPBE": -2.04, "PBEsol": -1.83}, "initial-state_part_in_r²SCAN_eV": 1.53, "final-state_part_in_r²SCAN_eV": -3.44}], "in_r²SCAN": {"bader_charge_without_and_with_the_hole_e": [-0.15, -1.18], "species'_gain_of_bader_electrons_with_the_hole": 0.73, "correction_for_the_hole's_images_already_included_eV": -0.01}}, {"line": "Rh 3d5/2", "atom": "Rh2", "which_is": "surface Rh bonded to 9 Rh, and to 2 C of the species", "atoms_like_it_with_itself": 1, "bond_lengths_ang": {"Rh": "2.71 to 2.82", "species C": [2.14, 2.15]}, "height_over_the_clean_face's_outermost_heavy_atom_ang": 0.2, "binding_energy_eV": {"r²SCAN": 307.28, "RPBE": 307.24, "PBEsol": 307.2}, "shifts": [{"from": "the substrate's own line", "eV": {"r²SCAN": 0.06, "RPBE": 0.02, "PBEsol": -0.01}, "initial-state_part_in_r²SCAN_eV": -0.21, "final-state_part_in_r²SCAN_eV": 0.27}], "in_r²SCAN": {"bader_charge_without_and_with_the_hole_e": [0.06, -0.06], "correction_for_the_hole's_images_already_included_eV": 0.0}}], "agreement_of_the_functionals": {"shifts_whose_sign_they_agree_on": 1, "shifts_whose_sign_they_disagree_on": 0, "other_shifts_within_0.1_eV_of_zero_in_one_or_more": 1, "their_mean_span": "0.14 eV, or 14% of the shifts' mean size"}, "clean_face's_top_atoms'_binding_energies_in_r²SCAN_eV": ["Rh bonded to 9 Rh, 0.0 Å deep: 306.79", "Rh bonded to 12 Rh, 2.2 Å deep: 307.41"], "structure": {"about": "In Å, with z along the outward normal. The atoms with lines are numbered, and the rest of the species and the slab's nearest atoms follow.", "cell_ang": [[10.714, 0.0, 0.0], [-5.357, 9.279, 0.0], [0.0, 0.0, 19.0]], "atoms": ["C1 0.00 0.00 0.00", "Rh2 0.59 -0.34 -2.03", "C 1.22 -0.71 -0.01", "H -0.01 1.06 0.24", "H -0.92 -0.53 0.24", "H 1.23 -1.77 0.22", "H 2.15 -0.18 0.22", "Rh -0.76 2.00 -2.26", "Rh 1.93 -2.68 -2.26", "Rh 3.29 -0.33 -2.26", "Rh 1.93 2.00 -2.27", "Rh -2.11 -0.34 -2.26", "Rh -0.77 -2.67 -2.27", "Rh -0.74 0.43 -4.40", "Rh 0.59 -1.87 -4.40", "Rh 1.91 0.43 -4.39"]}, "run_times": ["the ground state of a slab in VASP, in PBEsol and then RPBE and then r²SCAN (70 atoms): 1,085 s on 16 vCPUs (Intel Xeon).", "a core hole of a slab in VASP, in PBEsol and then RPBE and then r²SCAN, 2 runs (70 atoms): 2,451 to 2,464 s each on 16 vCPUs (AMD EPYC)."]}